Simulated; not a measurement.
{"formula": "Zr6CON", "space_group": "P4_2nm", "property": "surface energy and work function", "of": {"face": "(1 0 1)", "terminations": ["Zr, with O at 0.19 Å, Zr at 0.37 Å, Zr at 1.62 Å and C at 1.78 Å beneath it as cut", "Zr, with N at 0.18 Å, Zr at 0.37 Å, Zr at 1.59 Å and C at 1.77 Å beneath it as cut"]}, "method": {"name": "r²SCAN on a slab", "program": "dft", "known_error": "In our r²SCAN tests, work functions were 0.2 eV too low on average and up to 0.7 (37 faces of 16 crystals), and five elements' mean surface energies within 21% of measurement; compounds' are untested."}, "notes": ["The surface stress is rough: in our test on one face of a metal, it went from 0.8 to 1.9 N/m with the mesh and the thickness.", "The slab's two sides differ, so its energy and stress are their means, and any pair of numbers is in the order of the terminations.", "The slab is bare and stoichiometric. A learned potential (PET-OMat) chose its cut and starting positions, from which r²SCAN relaxed it, with its middle held. A reconstruction may have been missed, and no other thickness was tried."], "structure": {"cell": {"a": 5.437, "c": 9.981}, "sites": [["Zr", "4c", 0.2022, 0.2022, 0], ["Zr", "4c", 0.205, 0.205, 0.3303], ["Zr", "4c", 0.2059, 0.2059, 0.664], ["C", "2a", 0, 0, 0.8312], ["O", "2a", 0, 0, 0.4986], ["N", "2a", 0, 0, 0.1645]], "relaxed_in": "r²SCAN", "starting_structure": "a calculated one from the Alexandria database", "slab": {"atoms": 54, "thickness_A": 14.3, "surface_cell": {"a": 5.44, "b": 11.37, "gamma": 90.0}}}, "values": {"mean_surface_energy_J_per_m2": 2.01, "work_function_eV": [3.08, 3.07], "mean_tensile_surface_stress_averaged_over_directions_N_per_m": 1.7, "outer_atoms_move_out_from_slab_middle_A": [{"Zr": -0.17}, {"Zr": -0.13}]}, "ground_state": {"method": "r²SCAN", "program": "dft", "energy_above_hull_meV_per_atom": 31, "magnetic_order": "none"}, "notes_on_the_results": {"notes": ["The cut breaks 35.6 Zr–Zr (3.15 to 3.33 Å), 6.5 Zr–N (2.26 to 2.28 Å) and 6.5 Zr–O (2.29 to 2.30 Å) bonds per nm², for the two new faces together."]}, "run_times": {"this_property": ["The learned potential PET-OMat, first guess at the structure, which DFT may not use (18 atoms): 12 s on 4 vCPUs (AMD EPYC).", "The learned potential PET-OMat, screening and relaxations of candidate slabs, 3 runs (at most 112 atoms): from 77 s (1 face) to 7.2 min (12 faces) on 16 vCPUs (AMD EPYC), summing to 11 min.", "r²SCAN relaxation in a fixed cell, 3 runs (cell with vacuum): from 29 s (36 atoms, 49 k-points, 6 steps) to 3.0 min (54 atoms, 28 k-points, 6 steps) on 16 vCPUs, summing to 5.3 min.", "r²SCAN single point, 6 runs: from 14 s to 77 s (both of those: 18 atoms, 700 k-points) on 16 vCPUs, summing to 4.1 min.", "Together these used 5.4 vCPU-hours.", "These runs were for 3 cuts of its faces together."]}}